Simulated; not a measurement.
{"reaction": "WO2F2 + H2 → WO2HF + HF", "what": "Exchange of F in difluorodioxotungsten with H2, in the gas", "about": "Each species is calculated as one uncharged molecule in vacuum, in its lowest form found, whatever its form in a real solid, liquid or vapour. Molecules are chosen to fill series, and some have never been made.", "series": ["Exchange of X in WO2X2 with H2, in the gas", "Exchange of F in WO2F2 with a co-reactant, in the gas"], "method": {"program": "The DFT code, in Gaussian basis sets, with all electrons and scalar relativity (X2C).", "structures": "Shapes, conformers and spins were searched with the learned potential OrbMol-v2. The lowest few of each spin were then relaxed in PBE0-D3(BJ), which also gave the harmonic vibrations. That used x2c-TZVPPall on C and H, and the energies' basis on other atoms.", "energies": "Single points on those structures, each with a search for lower electronic states, in x2c-TZVPPall (quadruple zeta from K on) with added diffuse functions, and with no counterpoise correction. Open shells are unrestricted, and so is a singlet where that lowers it. Each species has the spin that is lowest in ωB97M-V, which is the main method. ωB97M(2) is a double hybrid.", "CCSD(T)": "On restricted Hartree–Fock orbitals, in x2c-TZVPPall, plus MP2's change on going to x2c-QZVPPall with added diffuse functions. Hf to Hg instead have cc-pwCVTZ-PP and cc-pwCVQZ-PP, with core potentials. The valence is correlated, with any shells just under it, and the rest is frozen. It isn't extrapolated to a complete basis.", "thermal_terms": "An ideal gas at 1 bar, of rigid rotors with PBE0-D3(BJ)'s unscaled harmonic vibrations. The entropy of modes under about 100 cm⁻¹ is damped by Grimme's formula. Only one conformer counts, so entropies and free energies of floppy molecules are rough. All the methods share these terms, and the spin–orbit shift.", "charges_and_bond_orders": "Intrinsic charges and spin populations come from the DFT code's own form of intrinsic atomic orbitals, and bond orders are Wiberg–Mayer indices in similar orbitals.", "spin_orbit_coupling": "Its shift is that of self-consistent two-component PBE0, in a triple-zeta basis with spin–orbit core potentials on heavy atoms. A light degenerate radical has its first-order lowering instead, and a free F, Cl or Br atom has its hydride's shift plus that lowering (an atom's from the DFT code's built-in PBE atom)."}, "check_against_measurements": "This reaction counts as unchecked, as the check had too few cases like it. On 30 measured exchange enthalpies (nearly all the mean, per ligand, of replacing all of a centre's halides, methyls or hydrides with HF or water), ωB97M-V is off by a mean of 5 kJ/mol (11%), and passes the marks that were set beforehand.", "check_of_the_search": "Of 139 random reactions that were searched again, with 2.5 times the effort and other random starts, 0 of 263 species and 2 of 32 saddles came out over 4 kJ/mol lower. The largest fall in a barrier was 41 kJ/mol (13%). The reaction enthalpies moved by a mean of 0.1 kJ/mol (0.04%). That leaves out 1 whose repeat hadn't ended.", "products_less_reactants": {"enthalpy_at_298_K_kJ_per_mol": {"ωB97M-V": 111.9, "PBE0-D3(BJ)": 110.4, "r²SCAN-D4": 132.1, "ωB97M(2)": 111.7, "CCSD(T)": 111.5}, "agreement": "The 5 values agree on its sign. They span 22 kJ/mol, or 19% of ωB97M-V's.", "its_parts_kJ_per_mol": {"ωB97M-V electronic energy": 103.6, "spin–orbit shift": -1.0, "PBE0-D3(BJ) zero-point energy": 11.3, "heating to 298 K": -2.1}, "PBE0-D3(BJ)_entropy_at_298_K_J_per_mol_K": 31, "ωB97M-V_Gibbs_energy_at_1_bar_kJ_per_mol": {"298 K": 103, "500 K": 97, "700 K": 92}, "D3(BJ)_dispersion's_part_of_PBE0's_value_kJ_per_mol": 0.4}, "barrier": {"path": "One step, in the reactant's spin, in which one molecule of the co-reactant binds to the centre, and passes a hydrogen to the leaving ligand's donor atom. No other mechanism was searched, and one may be faster.", "search": "It's the lowest found in 16 tries with the learned potential OrbMol-v2, refined in PBE0-D3(BJ). It was followed downhill to both sides in PBE0-D3(BJ) too.", "check_against_measurements": "This kind of step is unchecked, as the check had no such case. A check on 9 measured activation energies (of β-hydride elimination from alkyls of B, Al and Ga, and of the decay of SiH4, Si2H6 and GeH4) missed its marks, as only 5 gave a saddle in PBE0. With ωB97M-V added for such saddles, 9 of the same cases give one, and ωB97M-V is off by a mean of 10 kJ/mol (6.3%), and most on Si2H6, whose saddle lies under its products. Its changes between like molecules are 83% off, and too few are clear for a verdict.", "from_the_separate_reactants_to_the_saddle_without_tunnelling": {"enthalpy_at_298_K_kJ_per_mol": {"ωB97M-V": 139.3, "PBE0-D3(BJ)": 129.8, "r²SCAN-D4": 133.2, "ωB97M(2)": 135.3, "CCSD(T)": 141.3}, "agreement": "The 5 values agree on its sign. They span 12 kJ/mol, or 8% of ωB97M-V's.", "its_parts_kJ_per_mol": {"ωB97M-V electronic energy": 135.2, "spin–orbit shift": 0.1, "PBE0-D3(BJ) zero-point energy": 11.2, "heating to 298 K": -7.2}, "PBE0-D3(BJ)_entropy_at_298_K_J_per_mol_K": -114, "ωB97M-V_Gibbs_energy_at_1_bar_kJ_per_mol": {"298 K": 173, "500 K": 198, "700 K": 223}, "D3(BJ)_dispersion's_part_of_PBE0's_value_kJ_per_mol": -3.6}, "saddle_in_PBE0-D3(BJ)": {"imaginary_wavenumber_cm⁻¹": 879, "breaking": [{"bond": "H–H", "length_Å": 1.035, "order": 0.39}, {"bond": "W–F", "length_Å": 2.132, "order": 0.32}], "forming": [{"bond": "F–H", "length_Å": 1.157, "order": 0.35}, {"bond": "W–H", "length_Å": 1.867, "order": 0.39}], "moving_hydrogen's_intrinsic_charge_e": 0.32, "centre's_intrinsic_charge_e": 1.9, "atoms_Å": "W 0.000 0.000 0.000; O 0.851 -1.456 -0.007; O 0.491 0.879 -1.353; F 0.556 0.945 1.490; F -1.905 0.242 0.926; H -1.469 -0.738 -0.887; H -1.967 -0.343 -0.070"}}, "rates": {"method": "Transition-state theory for this one path, with no tunnelling or recrossing, for a free precursor molecule in 100 Pa of the co-reactant. It's capped where the step or its reverse would outrun the collisions of hard spheres 5 Å across. It's the forward rate alone, in the high-pressure limit, so a small molecule at a reactor's pressure can be far slower, and a surface far faster. The rates aren't checked against measurements, and an error of 10 kJ/mol changes one 8-fold at 300 °C. The methods share their entropies, whose error can be tenfold too, and isn't in the spread.", "200 °C": {"log10_of_the_rate_per_s": {"ωB97M-V": -11.5, "PBE0-D3(BJ)": -10.4, "r²SCAN-D4": -10.8, "ωB97M(2)": -11.0, "CCSD(T)": -11.7}, "spread_across_methods_in_powers_of_ten": 1.3, "in_ωB97M-V": {"set_by": "the saddle", "ΔH_kJ_per_mol": 136, "log10_of_the_prefactor_of_exp(−ΔH/RT)_per_s": 3.6}}, "300 °C": {"log10_of_the_rate_per_s": {"ωB97M-V": -8.8, "PBE0-D3(BJ)": -7.9, "r²SCAN-D4": -8.2, "ωB97M(2)": -8.4, "CCSD(T)": -9.0}, "spread_across_methods_in_powers_of_ten": 1.1, "in_ωB97M-V": {"set_by": "the saddle", "ΔH_kJ_per_mol": 135, "log10_of_the_prefactor_of_exp(−ΔH/RT)_per_s": 3.5}}, "400 °C": {"log10_of_the_rate_per_s": {"ωB97M-V": -6.9, "PBE0-D3(BJ)": -6.2, "r²SCAN-D4": -6.4, "ωB97M(2)": -6.6, "CCSD(T)": -7.1}, "spread_across_methods_in_powers_of_ten": 0.9, "in_ωB97M-V": {"set_by": "the saddle", "ΔH_kJ_per_mol": 135, "log10_of_the_prefactor_of_exp(−ΔH/RT)_per_s": 3.5}}}, "species": [{"species": "WO2F2", "name": "difluorodioxotungsten", "formula": "F2O2W", "spin": "singlet", "starts_relaxed": {"by the learned potential": 16, "by DFT, until clearly higher": 3}, "in_PBE0-D3(BJ)": {"bonds_to_the_centre": [{"ligand": "O", "count": 2, "distances_Å": {"W–O": 1.687}, "bond_order": 1.84, "relaxed_force_constant_N_per_m": 952, "ligand's_intrinsic_charge_e": -0.57}, {"ligand": "F", "count": 2, "distances_Å": {"W–F": 1.842}, "bond_order": 0.74, "relaxed_force_constant_N_per_m": 507, "ligand's_intrinsic_charge_e": -0.47}], "angles_degrees": {"F–W–F": [113], "F–W–O": [109], "O–W–O": [107]}, "centre's_charge_e": {"intrinsic": 2.09, "Bader": 3.02}, "dipole_moment_D": 1.71, "highest_filled_level_eV": -9.81, "orbital_gap_eV": 7.22, "zero_point_energy_kJ_per_mol": 29.1, "entropy_at_298_K_J_per_mol_K": 321, "strongest_harmonic_infrared_bands_[cm⁻¹,km/mol]": [[233, 10], [268, 20], [718, 224], [1035, 211], [1083, 61]], "atoms_Å": "W 0.000 0.000 0.000; O 0.428 -1.630 -0.074; O 0.058 0.594 -1.578; F 1.231 0.903 1.031; F -1.722 0.146 0.640"}}, {"species": "H2", "name": "hydrogen", "formula": "H2", "smiles": "[H][H]", "spin": "singlet"}, {"species": "WO2HF", "name": "fluorohydridodioxotungsten", "formula": "HFO2W", "spin": "singlet", "starts_relaxed": {"by the learned potential": 16, "by DFT, until clearly higher": 3}, "in_PBE0-D3(BJ)": {"bonds_to_the_centre": [{"ligand": "O", "count": 2, "distances_Å": {"W–O": 1.687}, "bond_order": 1.88, "relaxed_force_constant_N_per_m": 946, "ligand's_intrinsic_charge_e": -0.55}, {"ligand": "H", "count": 1, "distances_Å": {"W–H": 1.71}, "bond_order": 0.81, "relaxed_force_constant_N_per_m": 244, "ligand's_intrinsic_charge_e": -0.22}, {"ligand": "F", "count": 1, "distances_Å": {"W–F": 1.848}, "bond_order": 0.72, "relaxed_force_constant_N_per_m": 489, "ligand's_intrinsic_charge_e": -0.48}], "angles_degrees": {"F–W–H": [113], "F–W–O": [114], "H–W–O": [103], "O–W–O": [108]}, "centre's_charge_e": {"intrinsic": 1.81, "Bader": 2.73}, "dipole_moment_D": 2.04, "highest_filled_level_eV": -9.7, "orbital_gap_eV": 6.64, "zero_point_energy_kJ_per_mol": 42.0, "entropy_at_298_K_J_per_mol_K": 309, "strongest_harmonic_infrared_bands_[cm⁻¹,km/mol]": [[210, 18], [732, 114], [1034, 200], [1084, 60], [2056, 59]], "atoms_Å": "W 0.000 0.000 0.000; O -1.114 0.070 -1.265; O -0.639 0.847 1.312; H 1.253 1.031 -0.541; F 0.593 -1.703 0.404"}}, {"species": "HF", "name": "hydrogen fluoride", "formula": "HF", "smiles": "F", "spin": "singlet"}], "run_times": ["search over shapes, conformers and spins, with the learned potential OrbMol-v2, 4 runs (2 to 5 atoms): 10 to 17 s each on 4 vCPUs (AMD EPYC).", "PBE0-D3(BJ) relaxations and vibrations, in the DFT code, 4 runs (2 to 5 atoms): 3 to 200 s each on 4 vCPUs (AMD EPYC).", "single points in four functionals, with PBE0's charges and bond orders, in the DFT code, 5 runs (2 to 7 atoms): 9 to 51 s each on 4 vCPUs (AMD EPYC).", "PBE0 single points without and with spin–orbit coupling, in the DFT code, 5 runs (2 to 7 atoms): 3 to 6 s each on 4 vCPUs (AMD EPYC).", "CCSD(T) in a triple-zeta basis, and MP2 in a quadruple-zeta one, in the DFT code, 2 runs (5 atoms): 24 to 28 s each on 8 vCPUs (AMD EPYC).", "CCSD(T) in a triple-zeta basis, and MP2 in a quadruple-zeta one, in the DFT code, 2 runs (2 atoms): 3 s each on 4 vCPUs (AMD EPYC).", "search for the saddle point, with the learned potential OrbMol-v2 (7 atoms): 59 s on 4 vCPUs (AMD EPYC).", "PBE0-D3(BJ) saddle search and vibrations, in the DFT code (7 atoms): 340 s on 4 vCPUs (AMD EPYC).", "CCSD(T) in a triple-zeta basis, and MP2 in a quadruple-zeta one, in the DFT code (7 atoms): 24 s on 16 vCPUs (AMD EPYC)."]}